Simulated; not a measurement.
{"formula": "GaAl3N4", "space_group": "Pmn2_1", "property": "point defect", "of": {"defect": "Al on Ga's site"}, "method": {"name": "HSE06 supercell at one k-point, with the atoms held where r²SCAN left them after a search in PBEsol, and corrected for its size", "program": "VASP 6.6.1, with our DFT code for the band gap and the permittivities, and pydefect 0.10.1 for the correction", "known_error": "This sort of defect wasn't checked systematically, but donors' levels deeper than 0.1 eV were 0.3 eV from measured ones on average, and anion vacancies' 0.5 eV."}, "notes": ["Charges from +2 to −2 were calculated, in a supercell of 64 atoms whose images lie 9.7 Å apart. There, at one mean-value k-point, away from Γ, VASP relaxed 13 defect structures with PBEsol, and then, with r²SCAN, the best at each charge that the defect held. A relaxation stops, often at its first step in the second functional, once it is predicted to gain under 4 meV more in the first or 8 meV in the second, and that gain is counted. One that runs out of steps may have up to 50 meV left. The size correction (after Kumagai and Oba) uses a static permittivity of 8.1 to 9.4 by axis.", "VASP then ran HSE06 on one of the defect's structures and on the perfect cell, with the atoms held. Those are the states that were stable in r²SCAN or might become so, and the hybrid hasn't tested any other charge. The valence-band top is the perfect cell's highest level, moved by r²SCAN's step from its k-point to the true top, and the gap of 5.0 eV is HSE06's by our DFT code.", "An electron that might trap itself beside it wasn't sought. Only the nearest neighbours are listed, so longer bonds may be left out.", "The remaining notes are on the crystal's structure and ground state.", "The gap in r²SCAN is typically 20 to 30% too narrow, by our tests."], "caution": "Some of these results are doubtful; see the notes after them.", "structure": {"cell": {"a": 6.248, "b": 5.41, "c": 5.039}, "sites": [["Ga", "2a", 0, 0.1661, 0], ["Al", "2a", 0, 0.8314, 0.4996], ["Al", "4b", 0.2499, 0.3339, 0.4995], ["N", "2a", 0, 0.1651, 0.3899], ["N", "2a", 0, 0.8248, 0.876], ["N", "4b", 0.2444, 0.6631, 0.3758]], "relaxed_in": "r²SCAN", "starting_structure": "a calculated one from the Alexandria database"}, "values": {"host_band_gap_eV": 4.96, "stable_charges": [0], "transition_levels": []}, "ground_state": {"method": "r²SCAN", "program": "our DFT code", "energy_above_hull_meV_per_atom": 2, "magnetic_order": "none"}, "notes_on_the_results": {"notes": ["The defect is neutral at every Fermi level, with no level found in the gap. No positive state was found to be stable in the gap. No negative state was found to be stable in the gap.", "Counting from the valence-band top, the study from r²SCAN's energies, in the same gap, has no level in the gap.", "At a charge of 0, it has 4 N at 1.89 Å, where Ga had 4 N at 1.95 Å.", "HSE06 often makes so wide a gap too narrow, by a few tenths of an eV or, in the widest, by over 2 eV, so levels may lie further from one edge or both than is given, and one just inside the true gap may be missed."]}, "run_times": {"this_property": ["Our DFT code, r²SCAN single point (16 atoms, 54 k-points): 5 s on 4 vCPUs (AMD EPYC).", "Our DFT code, HSE06 single point (16 atoms, 36 k-points): 19 s on 16 vCPUs (AMD EPYC).", "Our DFT code, r²SCAN single point with band energies (16 atoms, 108 k-points, bands at 4 k-points): 7 s on 4 vCPUs (AMD EPYC).", "Our DFT code, r²SCAN DFPT Γ-point phonons, permittivity and Born charges with their ground state (16 atoms, 54 k-points, further k-points of its own for the field's response): 25 s on 16 vCPUs (AMD EPYC).", "pydefect, finite-size charge corrections, 15 runs: 2 to 3 s each on 4 vCPUs (AMD EPYC), summing to 32 s.", "Its runs, timed or not, include those on the perfect crystal, and the semilocal search for the defect's structures."]}}